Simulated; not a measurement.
{"formula": "V2O3", "space_group": "R-3c", "property": "the elastic constants, and the bulk, shear and Young's moduli", "method": {"name": "small strains, starting from the crystal as relaxed in r²SCAN+D4", "program": "our DFT code", "run_in": "r²SCAN+D4", "as_run": ["Our DFT code strained the relaxed crystal, in r²SCAN+D4."], "in_general": "The cell is strained slightly along each independent direction, its atoms are relaxed, and the elastic constants are read from the stresses, in the ground state's own method and magnetic order. The moduli are Hill's means for a dense polycrystal at 0 K. They say how a perfect crystal gives at first, and nothing of when it yields or breaks. Our DFT code, VASP or ABINIT gives the forces and stresses, and our own scripts fit the constants to them. Outside our DFT code they also relax the atoms, and they correct VASP's stress for its cutoff.", "caveats": ["The ground state's runs didn't search the filling of the open d or f shell, so a state of lower energy, perhaps with a gap, may have been missed."]}, "notes": ["Our DFT code strained the relaxed crystal, in r²SCAN+D4."], "structure": {"cell": {"a": 4.943, "c": 13.933}, "sites": [["V", "12c", 0, 0, 0.1541], ["O", "18e", 0.3129, 0, 0.25]], "relaxed_in": "r²SCAN+D4", "starting_structure": "a measured one from the Crystallography Open Database"}, "values": {"bulk_modulus_in_GPa": 205, "shear_modulus_in_GPa": 92, "Young's_modulus_in_GPa": 240}, "notes_on_the_results": {"notes": ["Elastic constants in GPa (atoms relaxed under strains of about 2%, x along a and y in the plane of a and b, averaged over magnetic domains): C₁₁ = 306, C₁₂ = 120, C₁₃ = 161, C₃₃ = 365, C₄₄ = 99.5, C₁₄ = −19.3.", "A polycrystal, by Hill's mean: bulk modulus 205 GPa, shear modulus 92.2 GPa, Young's modulus 240 GPa, Poisson's ratio 0.30.", "A scan of these strained cells with the program dftd4 found no sharp step in D4."]}, "run_times": {"this_calculation": ["Our DFT code, r²SCAN+D4 relaxation in a fixed cell for the elastic constants, 9 runs (20 atoms, 770 k-points, spin-polarised): from 4.4 min (4 steps) to 20 min (9 steps) on 16 vCPUs (AMD EPYC), summing to 81 min.", "dftd4, D4 dispersion coefficients under strain (20 atoms): 2 s on 4 vCPUs (Intel Xeon).", "Together these used 22 vCPU-hours."]}}